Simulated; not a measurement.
{"formula": "Ba2ZnSb2", "space_group": "Ibam", "property": "Raman spectrum", "method": {"name": "harmonic modes at Γ, from force constants by displacements in r²SCAN+rVV10, and Born charges and Raman tensors by perturbation theory in r²SCAN, with Placzek's formula for a powder's areas at 532 nm and 300 K, off resonance", "program": "The DFT code, with our own scripts for the modes, their symmetries and their areas", "known_error": "In our tests on 40 insulators, half of 110 measured Raman lines were met within 1.4%, and nine in ten within 7%; the line of largest area was the one that is measured strongest in 8 of 10 crystals (whose spectra we took from memory), and no efficiency was set against a measured one."}, "notes": ["Strongest means of largest area. Widths aren't calculated, and a narrow line may stand taller.", "Only a few kinds of bond are examined in naming a mode's motion, so it may also stretch others.", "The values leave out spin–orbit coupling.", "The remaining notes are on the crystal's structure and ground state.", "Without spin–orbit coupling, a narrow gap in r²SCAN+rVV10 of a compound of Sb, Te, Hg or Tl can be too wide as well as too narrow.", "With spin–orbit coupling a gap in r²SCAN+rVV10 is usually too narrow, so it needn't be nearer the real one than the gap without."], "caution": "Some of these results are doubtful; see the notes after them.", "structure": {"cell": {"a": 7.197, "b": 14.161, "c": 6.966}, "sites": [["Ba", "8j", 0.2038, 0.3632, 0], ["Zn", "4a", 0, 0, 0.25], ["Sb", "8j", 0.2054, 0.1104, 0]], "relaxed_in": "r²SCAN+rVV10", "starting_structure": "a measured one from the Crystallography Open Database"}, "values": {"lines_allowed_by_symmetry": 15, "strongest_line_cm-1": 130, "strongest_line_percent_of_area": 35, "strongest_line_efficiency_1e-9_per_cm_per_sr": 3000, "total_efficiency_1e-9_per_cm_per_sr": 8400, "lines": [{"frequency_cm-1": 58, "symmetry": "B1g", "area_percent_of_strongest": "<1", "kinetic_energy_and_motion": "Sb 52%, Ba 48%"}, {"frequency_cm-1": 62, "symmetry": "Ag", "area_percent_of_strongest": 26, "kinetic_energy_and_motion": "Ba 64%, Sb 36%"}, {"frequency_cm-1": 64, "symmetry": "B3g", "area_percent_of_strongest": 7, "kinetic_energy_and_motion": "Ba 87%"}, {"frequency_cm-1": 73, "symmetry": "B1g", "area_percent_of_strongest": 4, "kinetic_energy_and_motion": "Ba 74%"}, {"frequency_cm-1": 79, "symmetry": "B2g", "area_percent_of_strongest": "<1", "kinetic_energy_and_motion": "Ba 89%"}, {"frequency_cm-1": 85, "symmetry": "B1g", "area_percent_of_strongest": "<1", "kinetic_energy_and_motion": "Ba 50%, Sb 46%"}, {"frequency_cm-1": 86, "symmetry": "Ag", "area_percent_of_strongest": 15, "kinetic_energy_and_motion": "Ba 80%, Sb 20%"}, {"frequency_cm-1": 88, "symmetry": "B3g", "area_percent_of_strongest": 11, "kinetic_energy_and_motion": "Sb 66%, Zn 28%"}, {"frequency_cm-1": 90, "symmetry": "B2g", "area_percent_of_strongest": 2, "kinetic_energy_and_motion": "Sb 62%, Zn 36%"}, {"frequency_cm-1": 101, "symmetry": "Ag", "area_percent_of_strongest": 92, "kinetic_energy_and_motion": "Sb 54%, Ba 46%"}, {"frequency_cm-1": 102, "symmetry": "B1g", "area_percent_of_strongest": 16, "kinetic_energy_and_motion": "Sb 68%, Ba 20%"}, {"frequency_cm-1": 130, "symmetry": "Ag", "area_percent_of_strongest": 100, "kinetic_energy_and_motion": "Sb 90%"}, {"frequency_cm-1": 139, "symmetry": "B3g", "area_percent_of_strongest": 1, "kinetic_energy_and_motion": "Zn 70%, Sb 22%; stretches Zn–Sb"}, {"frequency_cm-1": 141, "symmetry": "B2g", "area_percent_of_strongest": "<1", "kinetic_energy_and_motion": "Zn 62%, Sb 30%; stretches Zn–Sb"}, {"frequency_cm-1": 171, "symmetry": "B1g", "area_percent_of_strongest": 8, "kinetic_energy_and_motion": "Zn 70%, Sb 22%; stretches Zn–Sb"}], "optical_modes_by_where_symmetry_allows_them": {"Raman": "4Ag + 5B1g + 3B2g + 3B3g", "infrared": "2B1u + 4B2u + 4B3u", "neither Raman nor infrared": "2Au"}, "mean_electronic_permittivity": 10.16}, "ground_state": {"method": "r²SCAN+rVV10", "program": "dft", "energy_above_hull_meV_per_atom": 0, "magnetic_order": "none"}, "notes_on_the_results": {"notes": ["The line at 101 cm⁻¹ is 92% as strong as the strongest, so a small error could make them change places.", "In the vibration at 130 cm⁻¹, with the largest move of an atom taken as 0.1 Å, the first-order changes of length include +0.08 Å for Zn–Sb (2.77 Å long) and −0.10 to +0.09 Å for Ba–Sb (3.56 to 3.63 Å long, and changing most at 3.58).", "With a least direct gap of only 0.72 eV in r²SCAN+rVV10, the Raman strengths are rough, and in our test a gap of 1.2 eV gave ZnO the wrong strongest line. They grow fast as a gap narrows, so any error in the gap shows in them, and a laser of 2.33 eV that is near the real gap, or above it, gives other strengths, by resonance.", "A separate calculation of its harmonic spectrum, by frozen waves, found no imaginary mode at its own wavevectors."]}, "run_times": {"this_property": ["r²SCAN+rVV10 finite-difference Γ-point phonons with their ground state (10 atoms, 128 k-points): 2.0 min on 16 vCPUs (AMD EPYC).", "r²SCAN DFPT permittivity and Born charges with their ground state (10 atoms, 128 k-points, further k-points of its own for the field's response): 93 s on 16 vCPUs (AMD EPYC).", "r²SCAN DFPT Raman tensors and χ⁽²⁾ with their ground state (10 atoms, 4×4×4 k-mesh, 7×7×7 k-mesh for the density and further k-points of its own for the field's response): 9.6 min on 16 vCPUs (AMD EPYC).", "Together these used 3.5 vCPU-hours."]}}